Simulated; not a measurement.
{"formula": "Sr2Ag3", "space_group": "Cmcm", "property": "optical response and colour of a metal", "method": {"name": "r²SCAN", "program": "dft", "known_error": "In our tests on 21 metals, its reflectance near 633 nm missed the measured one by 4 percentage points in the median, but by 19 to 28 in copper, TiN and AuAl₂, and in an earlier test by 38 in VN."}, "notes": ["The spectrum is that of independent particles, without local fields or spin–orbit coupling. The free electrons' damping isn't calculated, but taken as 0.1 eV. The transitions between bands are smeared by 0.1 eV, and their lifetimes, which would smooth peaks and dips, are left out.", "A reflectance is a flat surface's at normal incidence, and the colour is that of its mirror reflection in daylight. They and ε are means over polarisations. The film is free-standing and has that mean ε, and the sunlight is AM1.5G. The sphere is far smaller than the wavelength, and a value for a range is a mean over photon energy.", "r²SCAN puts the filled d bands of Ag too high, so any transitions from them begin too low, in a true metal by some tenths of an eV.", "The lowest plasmon is taken as the first energy at which ε₁ rises through zero with an ε₂ under 2, or under 5 if that zero is sharp. The strongest peak of energy loss can lie far higher."], "structure": {"cell": {"a": 4.228, "b": 28.88, "c": 4.726}, "sites": [["Sr", "4c", 0, 0.0708, 0.25], ["Sr", "4c", 0, 0.797, 0.25], ["Ag", "4c", 0, 0.3822, 0.25], ["Ag", "4c", 0, 0.4765, 0.25], ["Ag", "4c", 0, 0.6711, 0.25]], "relaxed_in": "r²SCAN", "starting_structure": "a calculated one from the Alexandria database"}, "values": {"unscreened_plasma_energy_of_free_electrons_eV": 4.21, "least_unscreened_plasma_energy_over_polarisations_eV": 3.61, "polarisation_of_plasmon_and_onset": "along c", "lowest_plasmon_eV": 4.32, "interband_onset_eV": null, "width_of_clear_window_above_plasmon_eV": 0.0, "reflectance_percent": {"450 nm": 63, "550 nm": 64, "633 nm": 62, "650 nm": 62}, "permittivity_at_633_nm": {"ε1": -8.0, "ε2": 11}, "interband_ε2": {"0.5 eV": 49, "0.75 eV": 26, "1 eV": 22, "1.25 eV": 23, "1.5 eV": 16, "2 eV": 10, "3 eV": 3.7, "5 eV": 3.2}, "plasmonic_quality_−ε1/ε2_at_633_nm": 0.73, "colour_CIELAB": {"L*": 84, "a*": -1, "b*": 0, "C*": 1}, "sunlight_absorbed_by_an_opaque_piece_percent": 34, "daylight_through_a_10_nm_film_percent": 41, "width_of_hyperbolic_range_eV": 0.0, "absorption_of_a_small_sphere_in_water_um2_per_um3": {"400 to 700 nm": 36, "700 to 1350 nm": 7.3}, "mean_interband_ε2_from_800_to_2500_nm": 24}, "ground_state": {"method": "r²SCAN", "program": "dft", "energy_above_hull_meV_per_atom": 17, "magnetic_order": "none"}, "notes_on_the_results": {"notes": ["The free electrons' plasma energy is 4.21 eV (3.6 along a, 4.3 along b and 4.7 along c). The plasmon is given for light polarised along c, where the crystal conducts best. With the transitions between bands, the lowest plasmon lies at 4.32 eV, where that polarisation's ε₁ rises through zero and ε₂, with the free electrons' part, is 1.7. By axis, the lowest plasmons are: 4.21 eV along a, 4.21 eV along b and 4.32 eV along c.", "Up to 8 eV, the mean ε₂ of the transitions between bands has a local peak of 3.2 at 5.1 eV. For light polarised along c, the ε₂ of the transitions between bands is already over 1 at 0.3 eV, the lowest energy that is looked at, so no onset is given. It is over 1 at the plasmon, so no clear window, in which it would stay under 1, opens there.", "At 633 nm, by axis, ε is −1.2 + 11i along a, −13 + 11i along b and −10 + 12i along c. Depending on the polarisation, it reflects 46% along a, 73% along b and 67% along c, a contrast of 27 points.", "Between 0.5 and 5 eV, a small sphere of it in water absorbs with its most prominent peak at 3.42 eV, where its cross-section for each volume is 138 μm² per μm³ and ε is −3.0 + 1.9i for the polarisation that absorbs most. The sphere's plasmon needs ε₁ near −3.5 and a small ε₂.", "From 5.12 eV to 6.62 eV, ε₁ is negative for one polarisation and positive for another, and that is the widest of several such stretches. But to count as hyperbolic it has to be larger in size than ε₂ in both, and no such range is 0.05 eV wide. Within that stretch it comes nearest at 6.04 eV, where ε is 0.64 + 2.9i along a, −0.39 + 2.5i along b and −0.09 + 2.3i along c."]}, "run_times": {"this_property": ["r²SCAN single point with independent-particle optics (10 atoms, 200 k-points, 177 bands, k·p interpolation between the k-points): 3.7 min on 4 vCPUs (AMD EPYC)."]}}